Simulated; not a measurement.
{"formula": "Mg5HfRh6", "space_group": "Cmmm", "property": "relaxed structure and formation energy", "method": {"name": "r²SCAN", "program": "dft", "known_error": "On alloys and other crystals with few anions or none in our tests, it missed measured formation enthalpies by 0.05 eV per atom and volumes by 1.5% on average. Its competing phases and elements may have used any of our builds. Put on one zero, their energies agreed within 0.13 meV per atom in nine of ten, but about one magnetic run in fifty ended in another state."}, "notes": ["A learned potential took the relaxation's first steps, and DFT finished it. No distortion of lower symmetry was looked for, except any that an order of spins or orbitals brings, so the crystal may be unstable against one.", "The values with spin–orbit coupling rest on a further run, with no atom moved. All the others leave it out.", "The hull is built from a list of measured and predicted phases of these elements, in the same method. Most of those were relaxed by a learned potential and then loosely by DFT, which in a few left the potential's cell as it was.", "In our tests the cohesive energies of 22 transition metals missed by 0.4 eV per atom on average, and a compound carries its elements' errors in proportion.", "The states at the Fermi level are averaged over about 0.1 eV.", "A label such as Mg1 counts that element's sites, in the structure's order.", "The formation energy is relative to hcp Mg, hcp Hf and fcc Rh.", "Our list of phases has no other structure of this formula, so none was compared."], "structure": {"cell": {"a": 4.41, "b": 13.173, "c": 6.245}, "sites": [["Mg", "2a", 0, 0, 0], ["Mg", "4i", 0, 0.3333, 0], ["Mg", "4j", 0, 0.33, 0.5], ["Hf", "2d", 0, 0, 0.5], ["Rh", "4l", 0, 0.5, 0.2504], ["Rh", "8n", 0, 0.1654, 0.25]], "relaxed_in": "r²SCAN", "before_relaxation": {"source": "a calculated one from the Alexandria database", "space_group": "Cmmm", "cell": {"a": 4.448, "b": 13.274, "c": 6.299}, "sites": [["Mg", "2a", 0, 0, 0], ["Mg", "4i", 0, 0.3329, 0], ["Mg", "4j", 0, 0.3303, 0.5], ["Hf", "2d", 0, 0, 0.5], ["Rh", "4l", 0, 0.5, 0.2505], ["Rh", "8n", 0, 0.1652, 0.2507]]}}, "values": {"formation_energy_eV_per_atom": -0.658, "energy_above_hull_meV_per_atom": 0, "cohesive_energy_eV_per_atom": 4.62, "band_gap_eV": 0.0, "states_at_fermi_level_per_eV_per_atom": 0.38, "unenhanced_sommerfeld_coefficient_mJ_per_K2_per_mol_of_atoms": 0.9, "density_g_per_cm3": 8.4, "volume_Å3_per_atom": 15.12, "magnetic_order": "none", "formation_energy_with_spin_orbit_eV_per_atom": -0.656, "band_gap_with_spin_orbit_eV": 0.0, "states_at_fermi_level_with_spin_orbit_per_eV_per_atom": 0.38, "dimensions_of_bonding": 3, "is_polar": false, "nearest_neighbours_Å": {"Mg–Rh": 2.67, "Hf–Rh": 2.68}, "neighbours": {"Mg1": "8 Rh (4 at 2.68 and 4 at 2.70 Å), 4 Mg at 3.11 Å and 2 Hf at 3.12 Å", "Mg2": "8 Rh (6 at 2.70 and 2 at 2.71 Å) and 6 Mg (4 at 3.11 and 2 at 3.12 Å)", "Mg3": "8 Rh (2 at 2.67, 4 at 2.70 and 2 at 2.73 Å), 4 Mg (2 at 3.05 and 2 at 3.12 Å) and 2 Hf at 3.14 Å", "Hf": "8 Rh (4 at 2.68 and 4 at 2.70 Å) and 6 Mg (2 at 3.12 and 4 at 3.14 Å)", "Rh1": "6 Mg (4 at 2.70 and 2 at 2.73 Å), 2 Hf at 2.70 Å and 6 Rh (4 at 3.10, 1 at 3.12 and 1 at 3.13 Å)", "Rh2": "7 Mg at 2.67 to 2.71 Å, 1 Hf at 2.68 Å and 6 Rh (2 at 3.10, 2 at 3.12 and 2 at 3.13 Å)"}, "lowest_mixture_of_other_formulas": [{"formula": "Mg3HfRh4", "space_group": "P4/mmm", "share_of_atoms": 0.667, "formation_energy_eV_per_atom": -0.738, "structure_is_from": "OQMD"}, {"formula": "MgRh", "space_group": "Pm-3m", "share_of_atoms": 0.333, "formation_energy_eV_per_atom": -0.467, "structure_is_from": "the Materials Project"}], "energy_above_that_mixture_meV_per_atom": -10}, "notes_on_the_results": {"notes": ["The relaxed crystal is itself among the listed phases, one from Alexandria.", "No lower state came from starting with parallel spins."]}, "run_times": {"relaxation_and_ground_state": ["The learned potential PET-MAD, first guess at the structure, which DFT may not use (12 atoms): 11 s on 4 vCPUs (AMD EPYC).", "r²SCAN single point, 5 runs (12 atoms): from 13 s (200 k-points, light settings) to 27 s (480 k-points) on 4 vCPUs (AMD EPYC), summing to 97 s.", "r²SCAN relaxation, 2 runs (12 atoms): 13 s (192 k-points, 5 steps) and 15 s (480 k-points, 4 steps) on 16 vCPUs (AMD EPYC).", "r²SCAN single point with band energies (12 atoms, 270 k-points, bands at 204 k-points): 12 s on 16 vCPUs (AMD EPYC).", "r²SCAN single point with density of states (12 atoms, 135 k-points, 1,080-point k-mesh for the density of states): 12 s on 16 vCPUs (AMD EPYC).", "r²SCAN+SOC single point with density of states (12 atoms, 135 k-points, 1,080-point k-mesh for the density of states): 39 s on 16 vCPUs (AMD EPYC).", "Together these used 31 vCPU-minutes."]}}